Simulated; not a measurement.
{"stack_from_the_bottom_up": "Al3Sc(111) | 2 atomic planes of TiN(001) | Al3Sc(111)", "subject": "The electrical resistance and the adhesion of a thin crystalline layer between two conductors, as at the floor of a via in a chip's wiring.", "series": ["Conductors on both sides of 2 atomic planes of TiN(001) (what changes is the conductor, and with it the match of the lattices)", "Films of TiN(001) between two crystals of Al3Sc(111) (what changes is the film's thickness)"], "method": {"structure": "Plane-wave PAW r²SCAN in our DFT code, at 0 K, with a smooth cutoff centred on 510 eV and no spin–orbit coupling. The slab has 160 atoms and 88 Å², with vacuum beyond it and a dipole correction. Its crystals share one plane lattice, at which each bulk was relaxed along the normal. Each lead's outer planes keep that bulk's spacing, and the upper ones move as one block. The rest was relaxed with 10 k-points in the plane and 0.2 eV of Gaussian smearing, without spin.", "search": "The learned potentials PET-MAD-XS and PET-MAD proposed forms, in 360 relaxations and short anneals. Those varied each crystal's translation and twin, and the number of each lead's atoms at its face (by whole formula units), which come from or go to its bulk. 2 of 2 independent searches ended within 0.01 J/m² of PET-MAD's lowest. r²SCAN relaxed 7 forms, and the lowest that kept both leads' crystals whole is given. The faces, their terminations and orientation, and the repeat were chosen, and not searched. The interfaces were kept sharp, so mixing and reaction weren't tried.", "resistance": "Landauer transmission at zero bias between two semi-infinite perfect crystals, from plane-wave PAW DFT in our DFT code, in r²SCAN, PBEsol and LAK (the meta-GGA of Lebeda, Aschebrock and Kümmel), all on one structure. The junction's potential comes from a slab of 256 atoms, with about 15 Å or more of each crystal, k-points that span 38 Å or more, a Gaussian smearing of 0.1 eV and no search for lower electronic states. Each crystal's potential comes from a bulk run of its own. The plane waves fade out smoothly around 510 eV in r²SCAN, 480 eV in PBEsol and 570 eV in LAK. The conductance per area, G, is averaged over the electrons' energies at 300 K, with the atoms at rest, and is summed over 50 inequivalent k-points in r²SCAN, on a fixed mesh of 16×6. With G₁ and G₂ the perfect crystals' ballistic conductances, the specific resistance is 1/G − (1/G₁ + 1/G₂)/2, a formula that takes the arriving electrons' directions to be randomised. 1 fΩ m² is 10⁻¹⁵ Ω m².", "adhesion": "The work of adhesion parts two materials. A bare lead is left with a perfect, pure face, for which any atoms come from or go to its bulk, and a film stays on its other side. The stack has the same layers from both ends, so only its upper side was parted. Each half keeps the stack's plane lattice, and was shaken and relaxed by r²SCAN, with no search for reconstructions. The energies are single points with 22 k-points and 0.15 eV of smearing, extrapolated to none, each with a search for lower electronic states, which tries other magnetic orders in r²SCAN only. PBEsol and RPBE use r²SCAN's structures, scaled evenly to their own mean volume of the two leads."}, "checks_and_errors": {"resistance": "This method missed its lab check. On sharp joins of 27 pairs of elemental metals, the main method differed from the resistances measured in cold, mostly sputtered multilayers by a factor of 1.8 on average, with 16 too high, and several off by over threefold. A magnet counted by a quarter of the sum of its two spins' resistances. Without the 4 pairs that mix most in those samples the mean factor was 1.6. Where two pairs' measurements differ by over 75%, it ordered them rightly 83% of the time. Through a layer of h-BN it was many orders of magnitude under the one measurement, whose transferred sheet may not have been in clean contact. We found no usable measurement for a conducting liner, a residue or a compound's join. As a second code, SIESTA with TBtrans repeated 88 of our smaller junctions in PBEsol, on the same structures and by the same formula. Of those, 53 had a liner or residue, and 81 were drawn at random. It gave no result on 2 more. It hadn't finished 2 more. Our DFT code's whole resistance differed from SIESTA's by a median 1.9%, and by at most 17%.", "adhesion": "Works of adhesion missed our lab check, on 12 similar pairs, nearly all with Cu. Clean cells at 0 K differed from the measurements, most of which were made hot, by 99% of their size on average (10 too high).", "our_tests_of_these_stacks": "In 12 stacks, longer leads with refined k-points moved the resistance by under 4%, but by 9% through graphene. In eight, denser k-points moved the work by under 1%. Relaxing 4 Å more of each lead moved the work by up to 3%, and the resistance by up to 4% in six joins and by 5, 9 and 21% through three crystalline films. In 11 such stacks drawn at random, a search of twice the effort from another seed found a form over 0.01 J/m² lower once, by 0.08 J/m². The match matters more: Mo(001) | TiN(001) | Mo(001) had about three times the resistance and twice the adhesion with Mo[100] along TiN[110], atom for atom, as with their cube axes aligned, at 8:9 cells. ", "limits": "The film has no vacancies or grain boundaries, and its atoms are at rest, so it lacks a real film's own resistivity, and its resistance needn't rise with its thickness. A real liner is often amorphous, off its formula or oxidised. A small repeat has no widely spaced misfit dislocations, and fixes the crystals' orientation and strain."}, "layers_in_r²SCAN": {"lower Al3Sc": {"crystal": "L12", "surface_cells": 3, "principal_strains_in_the_plane_percent": [1.2, -0.1], "strain_along_the_normal_percent": -0.2}, "TiN": {"crystal": "rock salt", "surface_cells": 10, "principal_strains_in_the_plane_percent": [0.2, -2.3], "height_from_its_lowest_atom_to_its_highest_A": 2.42, "mean_and_largest_distance_of_an_atom_from_its_crystal's_site_A": [0.11, 0.25], "least_angle_between_its_closest_rows_of_metal_atoms_and_those_of_the_crystal_below_deg": 0}, "upper Al3Sc": {"crystal": "L12", "surface_cells": 3, "principal_strains_in_the_plane_percent": [1.2, -0.1], "strain_along_the_normal_percent": -0.2, "least_angle_between_its_closest_rows_of_metal_atoms_and_those_of_the_crystal_below_deg": 0, "orientation": "the lower lead's"}, "atoms_added_to_the_lower_and_the_upper_lead's_perfect_face": [0, 0]}, "resistance": {"by_method": {"r²SCAN": {"specific_resistance_fOhm_m2": 3.47, "conductance_per_fOhm_m2": 0.1881, "perfect_crystal's_ballistic_conductance_per_fOhm_m2": 0.542, "percent_of_channels_reflected": 65.3, "change_in_the_resistance_on_every_other_k_point_percent": 2.7}, "PBEsol": {"specific_resistance_fOhm_m2": 3.41, "conductance_per_fOhm_m2": 0.1906, "perfect_crystal's_ballistic_conductance_per_fOhm_m2": 0.545, "percent_of_channels_reflected": 65.0, "change_in_the_resistance_on_every_other_k_point_percent": 2.0}, "LAK": {"specific_resistance_fOhm_m2": 3.62, "conductance_per_fOhm_m2": 0.183, "perfect_crystal's_ballistic_conductance_per_fOhm_m2": 0.542, "percent_of_channels_reflected": 66.2, "change_in_the_resistance_on_every_other_k_point_percent": 3.9}}, "range_across_methods_as_percent_of_their_mean": 6.0, "what_it_adds_to_a_via_of_10_by_10_nm_in_r²SCAN_ohm": 34.7}, "adhesion": {"TiN | upper Al3Sc": {"work_of_adhesion_J_m2": {"r²SCAN": 1.25, "PBEsol": 1.45, "RPBE": 0.88}, "work_functions_of_the_parted_faces_in_r²SCAN_eV": {"lower half": 2.68, "upper half": 4.31}}}, "other_low_forms": [{"r²SCAN_energy_over_the_given_form_J_m2": 0.012, "r²SCAN_specific_resistance_fOhm_m2": 3.55}], "with_copper_for_comparison": {"Cu(111) | 2 atomic planes of TiN(001) | Cu(111)": {"specific_resistance_fOhm_m2": {"r²SCAN": 1.26, "PBEsol": 1.24, "LAK": 1.28}, "work_of_adhesion_J_m2": {"r²SCAN": 1.48, "PBEsol": 1.62, "RPBE": 0.89}}}, "bonds_and_charges_in_r²SCAN": {"lower Al3Sc | TiN": {"spacing_of_the_two_first_layers_A": 2.58, "their_ranges_of_heights_A": [0.81, 0.39], "pairs_of_the_two_materials": {"Al-N": {"shortest_A": 2.12, "within_2.3_A": {"per_nm2": 2.3, "mean_A": 2.12}}, "Al-Ti": {"shortest_A": 2.78, "within_3.19_A": {"per_nm2": 18.2, "mean_A": 2.96}}, "Sc-N": {"shortest_A": 2.38, "within_2.59_A": {"per_nm2": 2.3, "mean_A": 2.4}}, "Sc-Ti": {"shortest_A": 3.04, "within_3.48_A": {"per_nm2": 11.4, "mean_A": 3.23}}}, "atoms_at_the_interface": {"lower Al3Sc": {"Al": {"atoms": 9, "mean_bader_charge_e": -0.39}, "Sc": {"atoms": 3, "mean_bader_charge_e": 1.35}}, "TiN": {"Ti": {"atoms": 10, "mean_bader_charge_e": 1.72}, "N": {"atoms": 10, "mean_bader_charge_e": -1.81}}}}, "TiN | upper Al3Sc": {"spacing_of_the_two_first_layers_A": 2.58, "their_ranges_of_heights_A": [0.39, 0.81], "pairs_of_the_two_materials": {"N-Al": {"shortest_A": 2.12, "within_2.3_A": {"per_nm2": 2.3, "mean_A": 2.12}}, "N-Sc": {"shortest_A": 2.38, "within_2.59_A": {"per_nm2": 2.3, "mean_A": 2.39}}, "Ti-Al": {"shortest_A": 2.78, "within_3.19_A": {"per_nm2": 18.2, "mean_A": 2.96}}, "Ti-Sc": {"shortest_A": 3.04, "within_3.48_A": {"per_nm2": 11.4, "mean_A": 3.23}}}, "atoms_at_the_interface": {"TiN": {"Ti": {"atoms": 10, "mean_bader_charge_e": 1.72}, "N": {"atoms": 10, "mean_bader_charge_e": -1.81}}, "upper Al3Sc": {"Sc": {"atoms": 3, "mean_bader_charge_e": 1.35}, "Al": {"atoms": 9, "mean_bader_charge_e": -0.39}}}}, "the leads' deeper relaxed planes": {"lower Al3Sc": {"Al": {"atoms": 18, "mean_bader_charge_e": -0.42}, "Sc": {"atoms": 6, "mean_bader_charge_e": 1.28}}, "upper Al3Sc": {"Sc": {"atoms": 6, "mean_bader_charge_e": 1.28}, "Al": {"atoms": 18, "mean_bader_charge_e": -0.42}}}, "net_bader_charge_e_per_nm2": {"lower Al3Sc": 0.9, "TiN": -1.9, "upper Al3Sc": 0.9}}, "structure": {"about": "The relaxed slab. Its first 24 atoms and its next 24 are perfect crystal, which the lower and the upper lead continue.", "cell_A": [[5.848, 0.0, 0.0], [-2.924, 14.9978, 0.0], [0.0, 0.0, 40.0]], "atoms_A": [["Al", -1.462, 9.168, 8.855], ["Al", 1.462, 14.167, 8.855], ["Al", 1.462, 4.169, 8.855], ["Al", 2.924, 6.668, 8.855], ["Al", 0.0, 11.667, 8.855], ["Al", 0.0, 1.669, 8.855], ["Al", 1.462, 9.168, 8.855], ["Al", -1.462, 14.167, 8.855], ["Al", 4.386, 4.169, 8.855], ["Sc", 0.0, 6.668, 8.855], ["Sc", 2.924, 11.667, 8.855], ["Sc", 2.924, 1.669, 8.855], ["Al", 1.462, 10.835, 6.5], ["Al", 1.462, 0.836, 6.5], ["Al", 4.386, 5.836, 6.5], ["Al", 0.0, 8.335, 6.5], ["Al", 2.924, 13.334, 6.5], ["Al", 2.924, 3.336, 6.5], ["Al", -1.462, 10.835, 6.5], ["Al", 4.386, 0.836, 6.5], ["Al", 1.462, 5.836, 6.5], ["Sc", 2.924, 8.335, 6.5], ["Sc", 0.0, 13.334, 6.5], ["Sc", 0.0, 3.336, 6.5], ["Sc", 4.4, 1.69, 30.412], ["Sc", 1.476, 6.69, 30.412], ["Sc", -1.448, 11.689, 30.412], ["Al", 0.014, 4.19, 30.412], ["Al", 2.938, 9.189, 30.412], ["Al", 0.014, 14.189, 30.412], ["Al", 1.476, 1.69, 30.412], ["Al", 4.4, 6.69, 30.412], ["Al", 1.476, 11.689, 30.412], ["Al", 2.938, 4.19, 30.412], ["Al", 0.014, 9.189, 30.412], ["Al", 2.938, 14.189, 30.412], ["Sc", 1.476, 0.023, 32.767], ["Sc", 4.4, 5.023, 32.767], ["Sc", 1.476, 10.022, 32.767], ["Al", 2.938, 2.523, 32.767], ["Al", 0.014, 7.522, 32.767], ["Al", 2.938, 12.522, 32.767], ["Al", 4.4, 0.023, 32.767], ["Al", 1.476, 5.023, 32.767], ["Al", -1.448, 10.022, 32.767], ["Al", 0.014, 2.523, 32.767], ["Al", 2.938, 7.522, 32.767], ["Al", 0.014, 12.522, 32.767], ["Al", 1.478, 4.07, 15.87], ["Al", -1.409, 9.288, 16.049], ["Al", 1.554, 14.197, 15.652], ["Al", 0.0, 1.651, 15.942], ["Al", 2.918, 6.56, 16.459], ["Al", 0.007, 11.919, 16.396], ["Al", 4.375, 4.073, 15.857], ["Al", 1.427, 9.272, 16.072], ["Al", -1.553, 14.204, 15.663], ["Sc", 2.927, 1.493, 16.002], ["Sc", 0.002, 6.62, 16.158], ["Sc", 2.929, 11.831, 16.107], ["Al", 4.386, 5.843, 13.66], ["Al", 1.462, 10.812, 13.656], ["Al", 1.461, 0.852, 13.535], ["Al", 2.925, 3.318, 13.607], ["Al", 0.006, 8.339, 13.723], ["Al", 2.925, 13.268, 13.51], ["Al", 1.473, 5.841, 13.668], ["Al", -1.459, 10.815, 13.654], ["Al", 4.387, 0.854, 13.532], ["Sc", 0.004, 3.359, 13.493], ["Sc", 2.929, 8.323, 13.68], ["Sc", 0.001, 13.286, 13.503], ["Al", 1.465, 7.508, 11.257], ["Al", -1.465, 12.479, 11.196], ["Al", 4.383, 2.51, 11.19], ["Al", 0.002, 5.04, 11.228], ["Al", 2.926, 9.994, 11.268], ["Al", 2.925, 0.003, 11.193], ["Al", -1.461, 7.508, 11.256], ["Al", 1.469, 12.478, 11.197], ["Al", 1.468, 2.51, 11.189], ["Sc", 2.926, 5.01, 11.259], ["Sc", 0.002, 9.985, 11.276], ["Sc", 0.001, 0.0, 11.213], ["Ti", 1.439, 1.983, 18.605], ["Ti", 4.424, 1.984, 18.609], ["Ti", -1.461, 13.948, 18.427], ["Ti", 1.481, 13.956, 18.421], ["Ti", -1.454, 10.844, 18.702], ["Ti", 1.47, 10.843, 18.705], ["Ti", -1.449, 7.965, 18.677], ["Ti", 1.462, 7.957, 18.724], ["Ti", 4.393, 4.915, 18.573], ["Ti", 1.467, 4.926, 18.587], ["N", 2.936, 0.518, 18.426], ["N", 0.004, 0.45, 18.578], ["N", 0.006, 12.39, 18.47], ["N", 2.935, 12.35, 18.461], ["N", 0.013, 9.422, 18.815], ["N", 2.928, 9.398, 18.793], ["N", 0.007, 6.454, 18.532], ["N", 2.929, 6.448, 18.575], ["N", 0.002, 3.443, 18.651], ["N", 2.939, 3.444, 18.645], ["Ti", 2.938, 0.403, 20.541], ["Ti", 0.001, 0.396, 20.589], ["Ti", 0.006, 12.515, 20.56], ["Ti", 2.93, 12.514, 20.564], ["Ti", -0.005, 9.403, 20.845], ["Ti", 2.937, 9.411, 20.838], ["Ti", -0.024, 6.377, 20.658], ["Ti", 2.961, 6.378, 20.662], ["Ti", 0.007, 3.446, 20.694], ["Ti", 2.933, 3.435, 20.68], ["N", 1.463, 13.937, 20.45], ["N", -1.452, 13.96, 20.472], ["N", 1.47, 10.968, 20.796], ["N", -1.459, 11.008, 20.805], ["N", 1.464, 7.843, 20.84], ["N", -1.452, 7.911, 20.689], ["N", 1.461, 4.917, 20.623], ["N", 4.398, 4.918, 20.616], ["N", 1.471, 1.913, 20.692], ["N", 4.393, 1.906, 20.735], ["Sc", 1.473, 6.865, 23.266], ["Sc", -1.453, 11.526, 23.159], ["Sc", 4.398, 1.739, 23.109], ["Al", 3.029, 9.152, 23.603], ["Al", 0.049, 14.085, 23.194], ["Al", 0.025, 4.284, 23.411], ["Al", 4.4, 6.707, 23.326], ["Al", 1.469, 11.438, 22.869], ["Al", 1.482, 1.799, 22.808], ["Al", -0.078, 9.16, 23.614], ["Al", 2.885, 14.069, 23.218], ["Al", 2.922, 4.287, 23.399], ["Sc", 4.396, 5.0, 25.774], ["Sc", 1.475, 10.072, 25.763], ["Sc", 1.471, 0.036, 25.587], ["Al", 0.013, 7.505, 25.735], ["Al", 2.935, 12.542, 25.613], ["Al", 2.927, 2.518, 25.6], ["Al", 1.475, 5.041, 25.661], ["Al", -1.449, 10.088, 25.756], ["Al", 4.393, 0.019, 25.543], ["Al", 2.939, 7.507, 25.732], ["Al", 0.014, 12.545, 25.61], ["Al", 0.014, 2.516, 25.608], ["Sc", 1.474, 3.349, 28.009], ["Sc", -1.449, 8.359, 28.054], ["Sc", 1.474, 13.371, 27.991], ["Al", 2.932, 5.849, 28.078], ["Al", 0.007, 10.879, 28.069], ["Al", 0.013, 0.85, 28.011], ["Al", 4.398, 3.319, 28.039], ["Al", 1.475, 8.356, 28.073], ["Al", -1.45, 13.362, 27.999], ["Al", 0.017, 5.849, 28.078], ["Al", 2.941, 10.877, 28.07], ["Al", 2.935, 0.851, 28.01]]}, "run_times": ["r²SCAN relaxation of a bulk crystal, in our DFT code (4 atoms): 11 s on 16 vCPUs (AMD EPYC).", "r²SCAN relaxation of a bulk crystal, in our DFT code (2 atoms): 6 s on 8 vCPUs (AMD EPYC).", "r²SCAN relaxation of the bulk crystals on their common plane lattice, in our DFT code (4 atoms): 111 s on 16 vCPUs (AMD EPYC).", "search for the stack's forms with the learned potentials PET-MAD-XS and PET-MAD, 2 runs (160 atoms): 934 to 1,028 s each on 16 vCPUs (AMD EPYC, Intel Xeon).", "r²SCAN relaxation of the stack, in our DFT code, 7 runs (156 to 160 atoms): 23 to 38 s each on one H100.", "r²SCAN single point of a strained bulk crystal, in our DFT code (4 atoms): 110 s on 16 vCPUs (AMD EPYC).", "r²SCAN single point, in our DFT code, 2 runs (160 atoms): 74 to 96 s each on one H100.", "r²SCAN relaxation of one of the parted halves, in our DFT code, 2 runs (60 to 100 atoms): 45 to 164 s each on 16 vCPUs (AMD EPYC).", "r²SCAN single point, in our DFT code, 2 runs (60 to 100 atoms): 796 to 1,653 s each on 16 vCPUs (AMD EPYC, Intel Xeon 6975P-C).", "PBEsol relaxation of a bulk crystal, in our DFT code (4 atoms): 15 s on 16 vCPUs (AMD EPYC).", "PBEsol single point, in our DFT code, 2 runs (60 to 100 atoms): 353 to 1,251 s each on 16 vCPUs (Intel Xeon, Intel Xeon 6975P-C).", "RPBE relaxation of a bulk crystal, in our DFT code (4 atoms): 18 s on 16 vCPUs (AMD EPYC).", "RPBE single point, in our DFT code, 2 runs (60 to 100 atoms): 256 to 794 s each on 16 vCPUs (AMD EPYC).", "PBEsol single point, in our DFT code (160 atoms): 1,412 s on 32 vCPUs (AMD EPYC 9755).", "RPBE single point, in our DFT code (160 atoms): 876 s on 32 vCPUs (Intel Xeon).", "r²SCAN transmission in our DFT code, 2 runs (256 atoms): 105 to 113 s each on one H100.", "PBEsol transmission in our DFT code (256 atoms): 105 s on one H100.", "LAK transmission in our DFT code (256 atoms): 130 s on one H100."]}